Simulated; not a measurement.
{"formula": "NaBiMnSe3", "space_group": "P2_1/m", "property": "electric field gradients and quadrupole couplings", "method": {"name": "r²SCAN+rVV10", "program": "dft", "known_error": "In our tests on 74 crystals, none a known magnet or with a U, 83 quadrupole couplings lay typically 10% from the measured ones, but small ones can be far off, and in four salts with nearly degenerate d orbitals Fe's Mössbauer splittings were mostly 1.6 to 3 times too large."}, "notes": ["The gradients are for atoms at rest. Vzz is the tensor's principal value of largest size. A coupling is the size of eQVzz/h, for the isotope's tabulated quadrupole moment Q (Stone, IAEA, INDC(NDS)-0833, 2021, and for Bi arXiv:2503.19488). A site's number counts its element's sites in the structure's order. The gradients are calculated with harder PAW data than usual, which can change the gradients at elements other than Bi by about a tenth.", "Spin–orbit coupling is left out, which can move the gradients at and beside Bi. In our tests it moved some heavy elements' by next to nothing, and Bi's in Bi₂Se₃ by over half.", "The gradients are those of the magnetic state, whose order, uneven filling of the orbitals or slight distortion can give a site a gradient or an asymmetry that the structure's symmetry forbids. Where it makes a site's atoms differ, the largest is given. An NQR line leaves out the hyperfine field of that order, which would split it.", "The remaining notes are on the crystal's structure and ground state.", "Without spin–orbit coupling, the gap in r²SCAN+rVV10 of a compound of Pb, Bi or Po can be far wider than the real one, as it is in PbTe and Bi₂Te₃.", "With spin–orbit coupling a gap in r²SCAN+rVV10 is usually too narrow, so it needn't be nearer the real one than the gap without.", "r²SCAN+rVV10 can choose the wrong magnetic order, or give one to a crystal that really has none."], "caution": "Some of these results are doubtful; see the notes after them.", "values": {"sites": {"Na": {"Vzz_1e21_V_per_m2": 0.35, "asymmetry": 0.13, "isotope": "23Na", "quadrupole_coupling_size_MHz": 0.888, "highest_NQR_line_MHz": 0.445}, "Bi": {"Vzz_1e21_V_per_m2": -14.6, "asymmetry": 0.26, "Vzz_axis": "towards a neighbouring Se", "isotope": "209Bi", "quadrupole_coupling_size_MHz": 149, "highest_NQR_line_MHz": 24.7}, "Mn": {"Vzz_1e21_V_per_m2": -0.79, "asymmetry": 0.83, "isotope": "55Mn", "quadrupole_coupling_size_MHz": 6.3, "highest_NQR_line_MHz": 1.71}, "Se1": {"Vzz_1e21_V_per_m2": -9.65, "asymmetry": 0.02}, "Se2": {"Vzz_1e21_V_per_m2": 11.4, "asymmetry": 0.27}, "Se3": {"Vzz_1e21_V_per_m2": -4.09, "asymmetry": 0.17}}}, "structure": {"cell": {"a": 8.597, "b": 4.137, "c": 9.303, "beta": 99.68}, "sites": [["Na", "2e", 0.173, 0.25, 0.2087], ["Bi", "2e", 0.6596, 0.25, 0.143], ["Mn", "2e", 0.0826, 0.25, 0.5942], ["Se", "2e", 0.1039, 0.25, 0.8667], ["Se", "2e", 0.5871, 0.25, 0.8427], ["Se", "2e", 0.7926, 0.25, 0.4966]], "relaxed_in": "r²SCAN+rVV10", "starting_structure": "a calculated one from the Alexandria database"}, "ground_state": {"method": "r²SCAN+rVV10", "program": "dft", "energy_above_hull_meV_per_atom": 60, "magnetic_order": "antiferromagnetic"}, "notes_on_the_results": {"notes": ["By Löwdin's projections, Bi's p orbital along the axis of Vzz holds 0.78 electrons, and the two across it 0.76 each on average. These counts move charge from anions to cations, so they compare only between sites with like neighbours, and to about 0.03 electron. In our tests an imbalance of under 0.2 electron followed the gradient poorly.", "Where the asymmetry is near 1, Vzz's sign and axis say little.", "The remaining notes are on the crystal's structure and ground state.", "The ground state's band edges weren't searched for again with spin–orbit coupling, so its gap with that may be too wide."]}, "run_times": {"this_property": ["r²SCAN+rVV10 single point with electric field gradients (24 atoms, 72 k-points, spin-polarised, 800 eV cutoff): 2.5 min on 16 vCPUs (Intel Xeon).", "r²SCAN+rVV10 single point (24 atoms, 72 k-points, spin-polarised): 2.8 min on 16 vCPUs (Intel Xeon).", "Together these used 84 vCPU-minutes."]}}